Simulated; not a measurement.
{"film": "amorphous In–Sn oxide (In:Sn = 5:1)", "defect": "an oxygen vacancy", "series": "Oxygen vacancies in amorphous In–Sn oxide (In:Sn = 5:1), from site to site", "method": "Plane-wave PAW DFT in our DFT code, at the one k-point (¼, ¼, ¼) and at the film's own fixed lattice. r²SCAN found the structures, with the middle of a smooth cutoff at 330 eV in the searches and then at 540 eV. HSE06, DD-PBE0 and HISS are single points at those structures, at 510 eV. DD-PBE0 has 1/ε∞ = 0.242 of exact exchange, by the film's calculated ε∞, and HISS is a double range-separated hybrid. An even number of electrons was relaxed without spin, and then tested for a lower magnetic state in r²SCAN, but in the hybrids only at saddles with a narrow gap. \"HSE06, relaxed\" is no single point, but has each structure converged again in HSE06. At each charge DFT relaxed starting structures about the site, and for a full shell that stayed there a learned potential proposed more. The lowest form at the site was taken, which needn't be the lowest in the cell. Where hops were searched, it then settled, step by step, into any lower minimum that it reaches with its electrons kept, either over less than 0.2 eV or, if that minimum is no hop away, by a way no higher than its lowest hop. Values are for the settled form unless they say otherwise. A vacancy lies at that O site of the perfect film which is left over when all O are matched to those by the least movement, so it can move while trapped electrons stay on some of the same metals. An ionised one often settles at another site, and its main level then includes that move. Annealing, which wasn't done, would let an ionised one find lower sites and the glass close up further about it, and so raise its levels. Where no other start held two electrons, some moved metals or an O by 1 to 3 Å to make room for them, and how fast such a form arises is unknown. A formation energy has the Fermi level at the conduction edge, counts O from ½O₂ and H from ½H₂ at rest, and has Kumagai and Oba's correction for a charge's images. A level (q/q′) is the Fermi level at which those charges tie. Levels are counted from the same method's conduction edge in the perfect cell, with its atoms at rest, so a negative one is in the gap and a positive one in the band. That edge is at Γ, from a 2×2×2 mesh. Electrons that spread over more than a quarter of the atoms are the band's, and give no value. Atoms' shares and charges, lengths and harmonic wavenumbers are r²SCAN's. A free energy adds the ideal gas and three modes for each atom that comes or goes, and no other change in the film's vibrations or edges. To see whether the glass itself had relaxed, each full shell's form was undone, with any missing O put back in the best of up to 25 holes. A form one hop away wasn't, and may include such a gain. It's the end of one of the lowest few hops, and others may end lower. A metal counts as bonded to O and to H within 2.65 and 2.45 Å for In and 2.6 and 2.35 Å for Sn. A bond to O is broken or made if it passes that by 0.15 Å on both sides. Coordinates are in Å from the O, the vacant site, the H or the middle of two H.", "film's_making": "The film is modelled by 6 cubic and periodic cells of 155 atoms, with no surface and no hydrogen of their own. They're fully oxidised (In at +3, Sn at +4), so no cation dopes them, and they have no carriers. A learned potential cooled each from a melt, at 30 K/ps from 1,900 to 700 K, at no pressure. Its cations began mixed at random, and cells so small can't show whether they would separate. 3 more of this film's cells were dropped for beginning to crystallise. r²SCAN relaxed the cells to zero pressure, though a cube keeps a shear stress, mostly of 1 to 2 GPa, and aged them: it put a vacancy (neutral, and +2) or a proton at each O, or a hydride beside each metal atom, relaxed, undid that and relaxed again, and kept forms that were over 0.04 eV lower with no O–O or metal–metal bond. A wider search can still find lower ones. A sputtered or ALD film isn't made so, and its structure may differ.", "known_errors": "A random sample of defects was repeated, across some tens of amorphous oxides of In or Sn with various other cations. At the same structures, 34 r²SCAN levels differed in VASP by 0.03 eV, and 70 formation energies by 0.05 (root mean squares; 2 and 4% of the gap). From each method's conduction edge, 136 levels lay on average 0.53 eV higher in r²SCAN than in the RPA with G₀W₀'s edge, and 0.38 higher in HSE06 (20 and 14% of G₀W₀'s gap). DD-PBE0's and HISS's differed from the RPA's by 2 and 4% of it (root mean squares), though their gaps are 19 and 23% wider. None of those was a one-electron level, or that of a hydroxyl's own search. The following tests are of the same methods in amorphous In–Ga–Zn oxides, and not in this film. At 34 sites r²SCAN's search was repeated with twice the effort and another seed. Of their 60 forms, 49 kept their energy within 0.05 eV. Seven came out lower, by up to 0.4 eV (about 30% of r²SCAN's gap), and four higher, by up to 0.75. Forms in five compositions were relaxed again in cells eight times as large, in r²SCAN at the lower cutoff and with no new search. Some bare vacancies then gave their electrons to the band, and fell by 0.4 to 1.5 eV (30% of r²SCAN's gap or more), so the small cell can hold forms that a film wouldn't. They were all three neutral ones whose filled level lay within 0.3 eV of the conduction edge, three of 13 from there to 0.7, and seven of nine at +1 within 0.6, but none of 13 deeper forms. With electrons kept at the defect, 39 levels moved by 0.05 eV (root mean square; 4% of that gap), and 81 formation energies by 0.06, but 20 others, in which more than five atoms move over 0.5 Å, by 0.18 (15%). Where the ionised vacancy barely stays at its site, how far it settles depends on the search. ", "lab_check": "Nothing that this method gives for defects in this film has been checked against measurements. Against six measured amorphous oxides with Sn or Mg, HSE06's gaps were on average 31% too narrow, and HISS's and DD-PBE0's 12 and 15% off (root mean squares). What follows is of the same method in oxides of In, Ga and Zn alone. We found no measured thermodynamic level or formation energy of this defect in an amorphous film, so those and their trends with composition are unchecked. In crystalline ZnO, each method makes the vacancy deep, with no stable +1 charge, as is observed. Its filled level's depth there was 32% (1.0 eV) less than its absorption peak's energy in HSE06, which misses our bar of 0.8 eV, and 9 to 11% less in DD-PBE0 and HISS. With no bar set, 53 neutral vacancies' filled levels in amorphous InGaZnO₄ were compared with the mean optical depths of states in two sorts of transistor, which were put down to vacancies only by comparison with DFT. On average HSE06's were 17 and 31% too shallow, DD-PBE0's 36 and 13% too deep, and HISS's within 15%. HSE06's gap of amorphous InGaZnO₄ is 21% under measured ones, and DD-PBE0's and HISS's are 8 to 9% over.", "cell": {"atoms": "In50 Sn10 O95", "side_Å": 12.69, "film's_density_g/cm³": 6.92}, "site": "cell 3, site 96 (In2Sn), an O that was chosen at random, apart from its cell's others", "that_O_in_the_perfect_film": {"its_metals_(and_how_many_O_each_has)": "Sn at 2.03 Å (6 O), In at 2.13 Å (6 O), In at 2.16 Å (5 O)", "Bader_charge_e": -1.3, "electron's_potential_energy_over_the_mean_at_O_eV": 0.29, "atoms_within_3.5_Å_xyz": "O 0.00 0.00 0.00; Sn 0.04 -2.03 -0.06; In -1.64 1.24 -0.55; In 0.98 0.42 1.87; O 0.78 -1.79 1.93; O -0.23 2.88 -0.29; O 2.71 0.74 0.80; O 1.99 -2.00 -0.76; O -0.37 -2.13 -2.08; O -2.78 0.37 1.11; O -0.45 1.80 2.44; In 1.87 2.34 -0.69; O -2.50 -0.32 -1.87; O -1.86 -2.54 0.38; O 2.40 0.77 -2.02; In 1.49 -1.07 -2.69"}, "cell's_gap_eV": {"r²SCAN": 0.88, "HSE06": 1.86, "DD-PBE0": 2.47, "HISS": 2.81, "HSE06, relaxed": 1.95}, "calculated_static_permittivity_in_the_correction": 17.0, "charges": [{"charge": "+2", "starting_structures": "23, of which 11 went to another place or bonding", "has_settled_at_another_O_site": {"its_metals_(and_how_many_O_each_has)": "Sn at 2.06 Å (6 O), In at 2.23 Å (5 O), In at 2.29 Å (6 O)", "Bader_charge_e": -1.3, "electron's_potential_energy_over_the_mean_at_O_eV": 0.51}, "from_the_chosen_site_Å": 2.99, "film's_change": {"furthest_move": "O by 2.04 Å", "move_over_0.5_Å": "5 O and 1 In", "bonds_broken": "2 In–O", "bonds_made": "3 In–O"}, "atoms_within_3.5_Å_xyz": "O 0.36 1.73 1.01; Sn 0.40 0.18 2.26; In 1.89 1.25 -0.50; O 1.66 -1.52 -0.60; In -0.07 -2.35 -1.23; O 2.30 0.07 1.38; O -2.14 1.65 0.01; O -1.47 -0.50 2.33; O -2.13 -1.73 -0.60; In -2.77 -0.24 0.64; O 0.82 2.33 -2.02; O -0.54 -1.26 -2.95; In -1.37 2.39 -1.86; O 0.86 -1.85 2.68", "formation_energy_eV": {"r²SCAN": 1.39, "HSE06": 1.52, "DD-PBE0": 2.07, "HISS": 2.67, "HSE06, relaxed": 1.61}, "of_which_the_images'_correction_in_r²SCAN_eV": 0.24, "a_lower_form_one_hop_away": {"hop": "the vacancy moves", "barrier_in_r²SCAN_eV": 0.87, "formation_energy_eV": {"r²SCAN": 1.21, "HSE06": 1.29, "DD-PBE0": 1.85, "HISS": 2.39, "HSE06, relaxed": 1.37}}, "formation_energy_at_the_chosen_site,_before_it_settles_eV": {"r²SCAN": 1.39, "HSE06": 1.52, "DD-PBE0": 2.07, "HISS": 2.67, "HSE06, relaxed": 1.6}}, {"charge": "+1", "starting_structures": "1, of which 1 gave electrons to the conduction band", "no_form": "r²SCAN found none here, and the hybrids weren't tried."}, {"charge": "0", "starting_structures": "55, of which 50 gave electrons to the conduction band and 5 went to another place or bonding", "no_form": "r²SCAN found none here, and the hybrids weren't tried."}], "level_(+2/0)_from_the_conduction_edge_eV": "None was found: in r²SCAN no starting structure held further electrons at the defect while that stayed at its site, so there it's a shallow donor.", "note_on_the_runs": "A run of rough relaxations has up to four, with the time of all and the steps of the longest.", "run_times": ["rough r²SCAN relaxations of a search, in our DFT code, 39 runs (154 to 155 atoms): 101 to 2,169 s each on 4 vCPUs (AMD EPYC, AMD EPYC 9755, Intel Xeon).", "relaxations with a learned potential, and not DFT (154 atoms): 10 s on one shared H100.", "r²SCAN relaxation and single point, in our DFT code, 3 runs (154 to 155 atoms): 178 to 356 s each on 8 vCPUs (AMD EPYC, AMD EPYC 9755).", "single points in HSE06, DD-PBE0, HISS, with the search for lower states, in our DFT code, 3 runs (154 to 155 atoms): 35 to 36 s each on one H100.", "HSE06 relaxation and single point, in our DFT code, 3 runs (154 to 155 atoms): 20 to 28 s each on one H100.", "the molecule O₂ in each method, in our DFT code (2 atoms): 290 s on 8 vCPUs (AMD EPYC).", "r²SCAN force constants by finite differences, in our DFT code (155 atoms): 204 s on 8 vCPUs (AMD EPYC 9755).", "single points in r²SCAN, HSE06, DD-PBE0, HISS, with the search for lower states, in our DFT code (155 atoms): 120 s on one H100.", "single points in HSE06, with the search for lower states, in our DFT code (155 atoms): 1,050 s on 32 vCPUs (AMD EPYC 9755)."]}